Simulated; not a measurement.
{"formula": "P2S7", "space_group": "P-1", "property": "band gap under pressure", "method": {"name": "r²SCAN+rVV10, from cells of slightly less and more volume with the shape and atoms relaxed, at 0 K", "program": "dft", "known_error": "In our tests of r²SCAN on nine mostly stiff crystals without moments, the gap's dE/d ln V was on average 1.0 eV from the measured one and its dE/dP 7 meV per GPa, though a soft crystal's error per GPa can be many times that."}, "notes": ["Its molecules, chains or layers are only weakly bound to one another, so the modulus, and any slope per GPa, is rough.", "The remaining notes are on the crystal's structure and ground state.", "The gap in r²SCAN+rVV10 is typically 20 to 30% too narrow, by our tests."], "caution": "Some of these results are doubtful; see the notes after them.", "structure": {"cell": {"a": 6.018, "b": 6.497, "c": 11.102, "alpha": 82.86, "beta": 89.82, "gamma": 85.2}, "sites": [["P", "2i", 0.0546, 0.1703, 0.0644], ["P", "2i", 0.3698, 0.198, 0.5056], ["S", "2i", 0.1567, 0.8474, 0.087], ["S", "2i", 0.1489, 0.7716, 0.7863], ["S", "2i", 0.2426, 0.2507, 0.6774], ["S", "2i", 0.2836, 0.3618, 0.0487], ["S", "2i", 0.2728, 0.4318, 0.3891], ["S", "2i", 0.2834, 0.9, 0.472], ["S", "2i", 0.3747, 0.9915, 0.7872]], "relaxed_in": "r²SCAN+rVV10", "starting_structure": "a calculated one from the Materials Project"}, "values": {"gap_slope_with_pressure_meV_per_GPa": -94.9, "gap_slope_with_log_volume_eV": 1.16, "least_direct_gap_slope_with_log_volume_eV": 0.82, "hydrostatic_bulk_modulus_GPa": 12.2}, "ground_state": {"method": "r²SCAN+rVV10", "program": "dft", "energy_above_hull_meV_per_atom": 0, "band_gap_eV": 2.03, "magnetic_order": "none"}, "notes_on_the_results": {"notes": ["With 2% less and more volume (steps of 0.02 in ln V), and the shape and atoms relaxed, the pressure changes by +0.26 and −0.23 GPa, which is a bulk modulus of 12.2 GPa. Each 1% of volume changes a by 0.32%, b by 0.21% and c by 0.47%, and the angles too.", "The r²SCAN+rVV10 gap changes by −23 meV when squeezed and by +23 meV when stretched, so dE/d ln V is 1.16 eV and dE/dP is −94.9 meV per GPa.", "The least direct gap changes by −16 meV when squeezed and by +16 meV when stretched, so its dE/d ln V is 0.82 eV and its dE/dP is −66.9 meV per GPa.", "A slope of under 1 eV in the volume is within the method's error, so even its sign is unsure."]}, "run_times": {"this_property": ["r²SCAN+rVV10 relaxation in a fixed cell, 11 runs (18 atoms, 100 k-points): from 10 s (1 step) to 42 s (6 steps) on 16 vCPUs (AMD EPYC), summing to 5.3 min.", "r²SCAN+rVV10 single point with band energies, 3 runs (18 atoms, 24 k-points, bands at 45 k-points): 9 to 10 s each on 16 vCPUs (AMD EPYC), summing to 28 s.", "Together these used 93 vCPU-minutes."]}}